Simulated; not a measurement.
{"property": "XPS core-level shifts at a defect", "host": "diamond", "formula": "C", "space_group": "Fd-3m", "defect": "Be on a site of C next to an interstitial H", "symbol": "Be_C–H_i(-1)", "charge": -1, "series": ["Core-level shifts of Be in diamond", "Core-level shifts of the host's atoms around a guest on a site of C next to an interstitial H in diamond"], "method": "Every value is calculated by DFT, and not measured, in the plane-wave PAW program VASP 6.6.1. The cell has 216 sites, on a lattice from r²SCAN in our DFT code, with one mean-value k-point, a cutoff of 410 eV and the PAW files Be_GW, C and H. The start is the lowest state of this charge in an earlier search of many sites, shapes and spins, in r²SCAN and HSE06. Its relaxation is in the meta-GGA r²SCAN, as a closed shell. That state's bonds, charges and core levels are used to choose at most three atoms, within 5.5 Å of the defect. On that structure, r²SCAN, the screened hybrid HSE06 and the GGA PBEsol give each one's binding energy as the difference of two total energies (ΔSCF), without and with a whole core hole. Its electron leaves the cell, the valence electrons relax, and the atoms and the other core electrons are held. The hole has no spin, and there is no spin–orbit coupling. Such an energy holds a constant of the PAW file, so only its shift is given, from a reference in the same supercell. Our own code aligns each cell with the perfect one by its far atoms' core levels, and takes out the potential of a charged defect's images, as Kumagai and Oba's point charges (Phys. Rev. B 89, 195205) in the crystal's calculated static permittivity. The warm-ups start from neutral atoms' density, which in a charged cell draws a harmless warning from VASP's mixer (BRMIX).", "definitions": "A positive shift is to a higher binding energy. It's that between two peaks of one sample, with one Fermi level, in the limit of few defects. A defect that moves the Fermi level also moves all the peaks together, which isn't counted. A charged defect's own potential is counted, with no screening by free carriers or by a nearby defect of the other sign. The initial-state part is from the Kohn–Sham core level in the ground state, and the screening part is the rest, which is negative where the electrons screen the hole better than at the reference. The final state is the one that an SCF with a closed shell reached, and there are no satellites, widths or intensities. Few atoms lie beside a dilute defect, so a shift doesn't show that its peak could be seen. A small v is a vacancy.", "lab_check": "This method missed its lab check, whose mark was a mean miss of 25%. On 36 shifts of a host's atom with one or two known bonds changed, r²SCAN's mean miss was 0.63 eV, or 56% of the measured shifts' mean size (59% in HSE06 and 52% in PBEsol). Of the 34 that were measured at 0.3 eV or more, it gave 33 the right sign and 1 almost no shift, but it gave the smaller shift of Si–H in silicon the wrong sign. All are lines of O, C, Si, Ge or As, so no metal's line was checked, and none was measured at a lone defect in a bulk crystal. They are of the same bond at a surface, at an interface or in a film, where its strain, screening and charge differ. Our shift was too large in 13 of the 14 where our defect was charged (mostly O–H), and too small in 15 of the 22 where it was neutral. On 6 shifts between two forms of a guest, mostly in heavily doped or implanted samples, r²SCAN's mean miss was 2.55 eV (89%), with every sign right. Most of that miss is from two shifts in SiO₂ between forms of opposite charge, which it made about 2.5 times too large.", "known_error": "In our tests in r²SCAN, a cell about twice as large moved 35 shifts at 16 charged defects by a mean 0.02 eV (1.5% of their mean size) and at most 0.08, and 12 shifts at 6 neutral ones by a mean 0.04 eV (6%) and at most 0.15, at a deep defect in silicon. A cutoff of 600 eV with harder PAW files for the light elements moved 20 shifts by a mean 0.01 eV (0.7%). Like atoms' core levels in the perfect cells differ by up to 0.04 eV, and mostly by under 0.01, so a shift of under 0.1 eV means little. Searching 61 defects again, with three times the random moves, found a lower state at 7 of their 183 stable charges (4%).", "notes": ["H has no core level.", "With one k-point, atoms that should be alike beside a deep defect in silicon can differ in their places and shifts, and the most shifted of them is the one given. This host has shown the same error.", "For Be 1s, r²SCAN's initial-state shifts are rough, and so are its screening parts. The whole shifts aren't affected."], "lines": [{"line": "Be 1s", "atom": "Be2", "which": "the defect's own Be", "neighbours_in_r²SCAN": "1 H at 1.22 Å and 4 C at 1.59 to 1.87 Å", "against": "the line of Be_C(-2) in the same crystal", "shift_eV": {"r²SCAN": 2.65, "HSE06": 2.69, "PBEsol": 2.6}, "agreement_between_methods": "The three methods agree on the sign. They span 0.09 eV, or 3% of their mean size.", "parts_in_r²SCAN_eV": {"initial_state": 2.6, "screening": 0.05}, "alignment_and_images_included_in_r²SCAN_eV": 0.66, "reference_sites_in_r²SCAN": [{"neighbours": "4 C at 1.64 to 1.65 Å"}]}, {"line": "C 1s", "atom": "C3", "which": "the C whose bonds the defect changes most, or one of several such, which is on or near a site of its own, 1.1 Å from the nearest part of the defect", "neighbours_in_r²SCAN": "1 H at 1.12 Å, 3 C at 1.52 to 1.53 Å and 1 Be at 1.87 Å", "against": "the line of C in the perfect crystal", "shift_eV": {"r²SCAN": -1.34, "HSE06": -1.37, "PBEsol": -1.33}, "agreement_between_methods": "The three methods agree on the sign. They span 0.04 eV, or 3% of their mean size.", "parts_in_r²SCAN_eV": {"initial_state": -1.31, "screening": -0.03}, "alignment_and_images_included_in_r²SCAN_eV": -0.62, "reference_sites_in_r²SCAN": [{"neighbours": "4 C at 1.54 Å"}]}, {"line": "C 1s", "atom": "C5", "which": "of the C at and around the defect, the one with the largest initial-state shift, which is on or near a site of its own, 1.6 Å from the nearest part of the defect", "neighbours_in_r²SCAN": "3 C at 1.51 Å and 1 Be at 1.59 Å", "against": "the line of C in the perfect crystal", "shift_eV": {"r²SCAN": -3.16, "HSE06": -3.22, "PBEsol": -3.06}, "agreement_between_methods": "The three methods agree on the sign. They span 0.16 eV, or 5% of their mean size.", "parts_in_r²SCAN_eV": {"initial_state": -3.3, "screening": 0.14}, "alignment_and_images_included_in_r²SCAN_eV": -0.62, "reference_sites_in_r²SCAN": [{"neighbours": "4 C at 1.54 Å"}]}], "structure_in_r²SCAN": {"shape": "One H lies between the sites, with 1 C at 1.12 Å and 1 Be at 1.22 Å. One Be lies on a 4-fold site of C, with 1 H at 1.22 Å and 4 C at 1.59 to 1.87 Å. Those two atoms are 1.22 Å apart.", "largest_force_eV_per_Å": 0.02, "triplet_above_the_closed_shell_at_this_structure_and_k_point_eV": 4.65, "nearest_and_most_shifted_atoms": {"columns": "atom, x, y and z (Å from the defect's middle), and initial-state shift (eV; Be 1s and C 1s) from its own site in the perfect crystal, or for one of the defect's own atoms from its reference", "rows": ["H1 -0.116 0.116 -0.588 –", "Be2 0.116 -0.116 0.588 +2.60", "C3 -0.910 0.911 -0.597 -1.31", "C4 0.995 -0.995 -0.541 -2.63", "C5 1.015 0.927 1.373 -3.30", "C6 -0.927 -1.015 1.373 -3.30", "C7 0.032 1.777 -1.420 -0.68", "C8 -1.776 -0.032 -1.420 -0.68", "C9 -0.848 -0.937 -2.276 -0.61", "C10 0.938 0.849 -2.276 -0.61", "C11 1.842 -0.059 -1.388 -0.90", "C12 0.060 -1.842 -1.388 -0.90", "C13 0.024 -1.845 2.206 -1.03", "C14 1.846 -0.024 2.206 -1.03", "C15 1.837 -1.837 0.396 -0.91", "C16 -1.751 -0.071 2.208 -1.06", "C17 0.071 1.751 2.208 -1.06"]}, "references": {"Be_C(-2)": "One Be lies on a 4-fold site of C, with 4 C at 1.64 to 1.65 Å."}, "primitive_cell_Å": ["0.0000 1.7799 -1.7799", "-1.7799 -1.7799 0.0000", "0.0000 1.7799 1.7799"], "supercell_matrix": [[-3, 0, 3], [-3, 0, -3], [-3, -6, -3]], "nearest_image_Å": 10.7}, "run_times": ["r²SCAN relaxation in VASP, with core levels and a triplet's single point, 2 runs (216 to 217 atoms): 314 to 461 s each on 16 vCPUs (AMD EPYC).", "r²SCAN relaxation of the perfect cell in VASP, with core levels and Bader charges (216 atoms): 156 s on 16 vCPUs (AMD EPYC).", "r²SCAN single point in VASP, and its Bader charges in critic2 (216 atoms): 141 s on 16 vCPUs (AMD EPYC).", "r²SCAN single points without a core hole and with each, in VASP, from a semilocal warm-up, 3 runs (216 to 217 atoms): 164 to 376 s each on 16 vCPUs (AMD EPYC, Intel Xeon).", "HSE06 single point without a core hole, in VASP, from a semilocal warm-up, 3 runs (216 to 217 atoms): 302 to 385 s each on 16 vCPUs (AMD EPYC, Intel Xeon).", "HSE06 single point with a core hole, in VASP, from a semilocal warm-up, 5 runs (216 to 217 atoms): 262 to 452 s each on 16 vCPUs (AMD EPYC, Intel Xeon).", "PBEsol single points without a core hole and with each, in VASP, from a semilocal warm-up, 3 runs (216 to 217 atoms): 107 to 156 s each on 16 vCPUs (AMD EPYC, Intel Xeon).", "PBEsol single point without a core hole, in VASP, from a semilocal warm-up (216 atoms): 80 s on 16 vCPUs (AMD EPYC)."]}